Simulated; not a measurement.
{"formula": "Al2Te3", "space_group": "R3", "property": "refractive index and optical absorption", "method": {"name": "r²SCAN+rVV10 by independent particles, moved to HSE06's gap, without excitons, local fields, phonons or spin–orbit coupling", "program": "dft", "known_error": "In our tests on 54 crystals with direct gaps over 1.2 eV, it missed the refractive index measured below the gap by 3% on average, while Abbe numbers were about a quarter too high, and absorption near the edge was often only half the measured."}, "notes": ["If p, d or f levels of Te form a band edge, spin–orbit coupling mixes them, which can brighten a weak or forbidden transition, though not one that parity forbids, and can shrink the spread between polarisations.", "The onsets share the error of HSE06's gap. In our tests on 150 semiconductors to which it gave 1 to 4 eV, HSE06 missed the measured gap by 0.3 eV on average, and was up to about 1 eV too narrow in ionic ones.", "The remaining notes are on the crystal's structure and ground state.", "Without spin–orbit coupling, a narrow gap in r²SCAN+rVV10 of a compound of Sb, Te, Hg or Tl can be too wide as well as too narrow.", "With spin–orbit coupling a gap in r²SCAN+rVV10 is usually too narrow, so it needn't be nearer the real one than the gap without."], "caution": "Some of these results are doubtful; see the notes after them.", "values": {"refractive_index_at_long_wavelengths": 2.76, "electronic_permittivity": 7.63, "refractive_index_at_589_nm": 3.07, "refractive_index_at_589_nm_by_polarisation": {"across c": 2.97, "along c": 3.27}, "birefringence_at_long_wavelengths": 0.159, "birefringence_at_589_nm": 0.292, "abbe_number": null, "onset_of_direct_absorption_at_1_per_μm_eV": 2.07, "onset_above_band_gap_eV": 0.66, "onset_of_direct_absorption_at_10_per_μm_eV": 3.06, "direct_absorption_at_589_nm_per_μm": 1.1, "efficiency_of_an_ideal_solar_cell_0.5_μm_thick_by_direct_absorption_percent": 17.5}, "structure": {"cell": {"a": 7.24, "c": 20.898}, "sites": [["Al", "3a", 0, 0, 0], ["Al", "9b", -0.0093, 0.3227, 0.4692], ["Te", "3a", 0, 0, 0.1942], ["Te", "3a", 0, 0, 0.5295], ["Te", "3a", 0, 0, 0.8596], ["Te", "9b", 0.0206, 0.3362, 0.3492]], "relaxed_in": "r²SCAN+rVV10", "starting_structure": "a calculated one from the Materials Project"}, "ground_state": {"method": "r²SCAN+rVV10", "program": "dft", "energy_above_hull_meV_per_atom": 60, "magnetic_order": "none"}, "notes_on_the_results": {"notes": ["Every transition is moved up by 0.26 eV, which makes the least direct gap 1.43 eV, as in HSE06. The band gap in HSE06 is 1.41 eV, and without phonons nothing is absorbed between the two.", "The transition across r²SCAN+rVV10's least direct gap, at Γ, is weak: its Kane energy 2|p|²/m is 0.22 eV, as a mean over polarisations (0.32 across c and 0.00 along c). That is summed over the 2 transitions within about 0.03 eV of the lowest. The first transition at that point whose mean Kane energy is 1 eV or more lies 1.00 eV higher.", "Direct absorption that is under 1 per μm, but can still matter in a thick piece, begins at the least direct gap of 1.43 eV.", "Some polarisation reaches 1 per μm at 2.02 eV, and at 2.24 eV all of them do, a spread of 0.22 eV. By axis, it is first reached at 2.02 eV across c and 2.24 eV along c. In between, the strongest absorption falls back to 1.1 per μm, at 2.23 eV.", "Up to 8 eV, the mean ε₂, smoothed by 0.1 eV, has a peak of 19 at 4.7 eV.", "Light of 589 nm lies above the direct gap, so the index there is the real part of a complex one, which we haven't tested and which can change fast with the wavelength. The mean index rises by 0.2709 from 656 to 486 nm, for an Abbe number of 7.7, which doesn't count, since the crystal absorbs at or near those wavelengths.", "Sunlight (AM1.5G) offers 32.3 mA/cm² above the band gap of 1.41 eV, of which a film 500 nm thick on a mirror, with no reflection at its front, absorbs 17.3. With only the radiative loss of a perfect absorber with that gap, a film's efficiency would be 17.5%.", "Spin–orbit coupling, which is left out, narrows the least direct gap by 0.27 eV, and may move the onsets by as much. The absorption at 589 nm could then be much stronger.", "The remaining notes are on the crystal's structure and ground state.", "The crystal's relaxation moved far from the starting structure.", "The crystal's strongest bonds, judged by their lengths, formed layers before its relaxation, and now form a three-dimensional network.", "The crystal lies 60 meV per atom above another structure of this formula, one from the Materials Project in space group P2_1/c."]}, "run_times": {"this_property": ["HSE06 single point with band energies (10 atoms, 4×4×4 k-mesh, bands at 3 k-points): 34 s on 16 vCPUs (AMD EPYC).", "r²SCAN+rVV10 single point with independent-particle optics (10 atoms, 4×4×4 k-mesh, 110 bands, k·p interpolation between the k-points): 61 s on 4 vCPUs (Intel Xeon).", "r²SCAN+rVV10 single point with independent-particle optics (10 atoms, 4×4×4 k-mesh, 1 k-point for the optics, 17 empty bands): 55 s on 4 vCPUs (Intel Xeon).", "Together these used 17 vCPU-minutes."]}}